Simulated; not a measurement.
{"formula": "HfTi3C2S2", "space_group": "P3m1", "property": "orbital make-up of the electronic states", "method": {"name": "r²SCAN, with Löwdin's projections of the states", "program": "our DFT code", "known_error": "In our tests on 61 crystals, our DFT code and VASP agreed within 0.05 eV on a centre and 1 point on a share nine times in ten, but another choice of orbitals often changes a share by 10 to 60% of itself, and typically moves a centre by 0.1 eV, or by 0.3 for an early metal's d and 0.7 for a metal's p."}, "notes": ["Our DFT code projects the states on free atoms' orbitals, made orthogonal by Löwdin's method, and our own script averages over energy, so counts and shares are approximate.", "A shell's centre is the mean energy of the middle 80% of its filled states, over all its element's atoms, and its marks are the means around their 10% and 90% points. Its count includes its share of the bonds, so a formally empty shell has one too.", "Energies are from the Fermi level, and states are counted down to −17 eV. A shell may have gaps between its marks, so its centre is a mean and needn't be a level. Weight in a distant band can pull a mark far out, and the centre too.", "Densities of states are of both spins, and are converged to about 5%, except beside narrow peaks and in dips. Those at the Fermi level are averaged over about 0.1 eV, so beside a steep edge they take in its tail.", "The rest of the states lies in shells that aren't named, such as most elements' outer s, or in no orbital, as between the atoms. Most metals' empty p shells aren't projected on, so their neighbours' counts and shares take in part of that weight.", "These states are calculated without spin–orbit coupling, which would split Hf 5d."], "structure": {"cell": {"a": 3.255, "c": 11.409}, "sites": [["Hf", "1a", 0, 0, 0], ["Ti", "1a", 0, 0, 0.3086], ["Ti", "1b", "1/3", "2/3", 0.5], ["Ti", "1b", "1/3", "2/3", 0.7947], ["C", "1c", "2/3", "1/3", 0.4037], ["C", "1c", "2/3", "1/3", 0.8913], ["S", "1a", 0, 0, 0.6476], ["S", "1b", "1/3", "2/3", 0.1594]], "relaxed_in": "r²SCAN", "starting_structure": "a calculated one from the Open Quantum Materials Database"}, "values": {"filled_shells": {"Hf 5d": {"electrons_per_atom": 3.0, "centre_eV": null, "lower_mark_eV": null, "upper_mark_eV": -0.8}, "Ti 3d": {"electrons_per_atom": 2.8, "centre_eV": -3.15, "lower_mark_eV": -8.1, "upper_mark_eV": -0.5}, "C 2p": {"electrons_per_atom": 3.4, "centre_eV": -3.72, "lower_mark_eV": -5.4, "upper_mark_eV": -2.8}, "S 3p": {"electrons_per_atom": 4.6, "centre_eV": -5.22, "lower_mark_eV": -7.0, "upper_mark_eV": -3.0}}, "states_at_the_fermi_level_per_eV_per_atom": 0.2, "mean_states_per_eV_per_atom_in_ranges_from_the_fermi_level": {"−1.5 to 0 eV": 0.3, "−0.3 to 0 eV": 0.19, "0 to 0.3 eV": 0.32, "0 to 1.5 eV": 0.51}, "shares_at_the_fermi_level_percent": {"Ti 3d": 78, "Hf 5d": 12, "S 3p": 3, "C 2p": 3, "the rest": 3}, "states_at_the_fermi_level_per_eV_per_atom_of_its_element": {"Hf 5d": 0.2, "Ti 3d": 0.42, "C 2p": 0.024, "S 3p": 0.027}}, "ground_state": {"method": "r²SCAN", "program": "our DFT code", "energy_above_hull_meV_per_atom": 15, "magnetic_order": "none"}, "notes_on_the_results": {"notes": ["Part of Hf 5d lies far down, among the s bands, which pull its lower mark down to −11.3 eV, and can pull its centre too, which comes out at −4.40 eV, so neither is given as a value.", "Within 1.5 eV of the Fermi level the density of states, per eV and atom and averaged over about 0.1 eV, is highest (0.96) at the upper end of that range. Within 1.5 eV of the Fermi level it is lowest (0.18) at −0.05 eV."]}, "run_times": {"this_property": ["Our DFT code, r²SCAN single point with density of states (8 atoms, 507 k-points, 3,174-point k-mesh for the density of states): 18 s on 16 vCPUs (AMD EPYC)."]}}